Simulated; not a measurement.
{"formula": "Ba3PtS2", "space_group": "Immm", "property": "band gap", "method": {"name": "HSE06, without phonons or spin–orbit coupling, but for the values that name the coupling", "program": "dft", "known_error": "In our tests on nine compounds of Pd, Pt or Ir without moments, none an oxide, fluoride or chloride, HSE06 missed the measured gap by 0.3 eV on average, either way."}, "notes": ["The change that spin–orbit coupling makes to the gap is from HSE06 made self-consistent with it.", "Coordinates of k are in the reciprocal axes of the conventional cell."], "structure": {"cell": {"a": 4.498, "b": 6.372, "c": 13.556}, "sites": [["Ba", "2a", 0, 0, 0], ["Ba", "4i", 0, 0, 0.3329], ["Pt", "2d", 0.5, 0, 0.5], ["S", "4j", 0.5, 0, 0.1674]], "relaxed_in": "r²SCAN+rVV10", "starting_structure": "a calculated one from the Alexandria database"}, "values": {"band_gap_eV": 2.56, "gap_type": "direct", "valence_top_at": "zone-boundary point k = (0.5, 0.5, 0)", "conduction_bottom_at": "zone-boundary point k = (0.5, 0.5, 0)", "least_direct_gap_eV": 2.56, "band_gap_with_spin_orbit_eV": 2.44, "least_direct_gap_with_spin_orbit_eV": 2.44}, "ground_state": {"method": "r²SCAN+rVV10", "program": "dft", "energy_above_hull_meV_per_atom": 61, "band_gap_eV": 2.31, "band_gap_with_spin_orbit_eV": 2.06, "magnetic_order": "none"}, "run_times": {"this_property": ["HSE06 single point with band energies (6 atoms, 48 k-points, bands at 3 k-points): 14 s on 16 vCPUs (AMD EPYC).", "HSE06 single point (6 atoms, 32 k-points): 8 s on 16 vCPUs (AMD EPYC).", "HSE06+SOC single point (6 atoms, 32 k-points): 34 s on 16 vCPUs (AMD EPYC).", "Together these used 15 vCPU-minutes."]}}